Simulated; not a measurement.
{"formula": "Sc4Pd3Ag", "space_group": "P4/mmm", "property": "relaxed structure and formation energy", "method": {"name": "r²SCAN", "program": "dft", "known_error": "On alloys and other crystals with few anions or none in our tests, it missed measured formation enthalpies by 0.05 eV per atom and volumes by 1.5% on average. Its competing phases and elements may have used any of our builds. Put on one zero, their energies agreed within 0.13 meV per atom in nine of ten, but about one magnetic run in fifty ended in another state."}, "notes": ["A learned potential took the relaxation's first steps, and DFT finished it. No distortion of lower symmetry was looked for, except any that an order of spins or orbitals brings, so the crystal may be unstable against one.", "The hull is built from a list of measured and predicted phases of these elements, in the same method. Most of those were relaxed by a learned potential and then loosely by DFT, which in a few left the potential's cell as it was.", "In our tests the cohesive energies of 22 transition metals missed by 0.4 eV per atom on average, and a compound carries its elements' errors in proportion.", "The states at the Fermi level are averaged over about 0.1 eV.", "A label such as Pd1 counts that element's sites, in the structure's order.", "The formation energy is relative to hcp Sc (ferromagnetic in r²SCAN, unlike the real metal; the moments lower that metal by about 40 meV per Sc atom), fcc Pd (ferromagnetic in r²SCAN, unlike the real metal; the moments lower that metal by about 10 meV per Pd atom) and fcc Ag."], "values": {"formation_energy_eV_per_atom": -0.74, "energy_above_hull_meV_per_atom": 8, "cohesive_energy_eV_per_atom": 4.65, "band_gap_eV": 0.0, "states_at_fermi_level_per_eV_per_atom": 0.66, "unenhanced_sommerfeld_coefficient_mJ_per_K2_per_mol_of_atoms": 1.55, "density_g_per_cm3": 6.87, "volume_Å3_per_atom": 18.35, "magnetic_order": "none", "dimensions_of_bonding": 3, "is_polar": false, "nearest_neighbours_Å": {"Sc–Pd": 2.86, "Sc–Ag": 2.9}, "neighbours": {"Sc": "6 Pd (4 at 2.86 and 2 at 2.90 Å), 2 Ag at 2.90 Å and 6 Sc (1 at 3.25, 4 at 3.33 and 1 at 3.38 Å)", "Pd1": "8 Sc at 2.86 Å and 6 Pd (2 at 3.31 and 4 at 3.33 Å)", "Pd2": "8 Sc at 2.90 Å, 2 Pd at 3.31 Å and 4 Ag at 3.33 Å", "Pd3": "8 Sc at 2.86 Å, 2 Ag at 3.31 Å and 4 Pd at 3.33 Å", "Ag": "8 Sc at 2.90 Å and 6 Pd (2 at 3.31 and 4 at 3.33 Å)"}, "lowest_mixture_of_other_formulas": [{"formula": "Sc3Pd2Ag", "space_group": "P4/mmm", "share_of_atoms": 0.75, "formation_energy_eV_per_atom": -0.695, "structure_is_by_analogy": true}, {"formula": "ScPd", "space_group": "Pm-3m", "share_of_atoms": 0.25, "formation_energy_eV_per_atom": -0.908, "structure_is_from": "the Materials Project"}], "energy_above_that_mixture_meV_per_atom": 8}, "structure": {"cell": {"a": 4.707, "c": 6.626}, "sites": [["Sc", "4i", 0, 0.5, 0.2452], ["Pd", "1a", 0, 0, 0], ["Pd", "1b", 0, 0, 0.5], ["Pd", "1c", 0.5, 0.5, 0], ["Ag", "1d", 0.5, 0.5, 0.5]], "relaxed_in": "r²SCAN", "before_relaxation": {"source": "a calculated one from the Alexandria database", "space_group": "P4/mmm", "cell": {"a": 4.702, "c": 6.753}, "sites": [["Sc", "4i", 0, 0.5, 0.243], ["Pd", "1a", 0, 0, 0], ["Pd", "1b", 0, 0, 0.5], ["Pd", "1c", 0.5, 0.5, 0], ["Ag", "1d", 0.5, 0.5, 0.5]]}}, "notes_on_the_results": {"notes": ["Another structure of this formula, one built by analogy with a form of Pd₃AgCd₄, in space group P4/mmm too but with its atoms arranged differently, lies 8 meV per atom below the crystal. That structure has a formation energy of −0.748 eV per atom and 18.3 Å³ per atom, and is listed with 8 atoms in its primitive cell. On its own mesh of k-points, that structure's gap is zero in r²SCAN.", "No lower state came from starting with parallel or opposed spins."]}, "run_times": {"relaxation_and_ground_state": ["The learned potential PET-MAD, first guess at the structure, which DFT may not use (8 atoms): 10 s on 4 vCPUs (AMD EPYC).", "r²SCAN single point, 12 runs: from 7 s (8 atoms, 216 k-points, light settings) to 33 s (16 atoms, 128 k-points, spin-polarised, light settings) on 4 vCPUs (AMD EPYC), summing to 3.0 min.", "r²SCAN relaxation (8 atoms, 256 k-points, 4 steps): 16 s on 4 vCPUs (AMD EPYC).", "r²SCAN relaxation (8 atoms, 640 k-points, 5 steps): 10 s on 16 vCPUs (AMD EPYC).", "r²SCAN single point with band energies (8 atoms, 294 k-points, bands at 157 k-points): 14 s on 4 vCPUs (AMD EPYC).", "Together these used 17 vCPU-minutes."]}}